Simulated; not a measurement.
{"step": "cod* + O* → cyclo[CH2CH2CHCHCH2CHCHCH]* + OH*", "abbreviations": {"cod": "1,5-cyclooctadiene, C8H12"}, "face": "Rh(211)", "about": "Part of a network of reactions for the thermal atomic layer deposition of Rh on itself. The slab was cut from the crystal at rev-vdW-DF2's lattice (a = 3.811 Å), and is 8.4 Å thick, with its lowest 50% of atoms held. It has (111) terraces three atoms wide, between (100) steps. In rev-vdW-DF2's tests of this slab with Cl, CO and an adatom, a finer k-mesh than the energies' moved an energy of adsorption by up to 0.02 eV (1.3%), a wider cell (where the site was the same) by 0.006 eV (0.4%), and more held layers by 0.03 eV (1.7%), where the percentages are of those energies' mean size. The clean slab has no moment in rev-vdW-DF2, but r²SCAN+rVV10 has a magnetic state that is 2 meV an atom lower, which isn't used.", "method": "Plane-wave PAW DFT in our DFT code. rev-vdW-DF2 made the structures and vibrations, from starts that learned potentials proposed, and r²SCAN+rVV10, optB88-vdW and RPBE are single points on those structures. optB88-vdW is close kin to rev-vdW-DF2, so their agreement shows little, and RPBE has no dispersion, so it binds large fragments too weakly. A star marks what is adsorbed. Each fragment is alone in its cell on a clean face, where a film that grows is crowded and rough. Energies are electronic, with no zero-point energy unless they say so. The slab is Rh72, with its lowest 36 atoms held, in a cell of 1.07 nm² by 25 Å, with a dipole correction. Its k-mesh is 2×2 shifted for structures and 3×3 for energies, which are extrapolated from a Gaussian smearing of 0.2 eV. Each energy had a search for lower electronic states. rev-vdW-DF2's also tested for a magnet, and the other methods have spin only where it found one. Wavenumbers are with the slab held still, so by the reduced mass the stretch of a bond to one of its atoms is too low, by up to about half where that atom is much the lighter. Reactants and products are each at their lowest found, and apart, from runs that aren't among those timed here. Atoms count as bonded within 1.22 times the sum of their covalent radii plus 0.1 Å, and hollows of different stacking aren't told apart.", "search": "The learned potential PET-MAD began 18 scans and 40 guesses with the bonds half made, and refined the lowest, which it also tried at 24 other places. Another learned potential climbed from 32 copies of the lowest tops. DFT tried 4 of the lowest paths, and a lower one may exist. Moves between sites and conformers are taken to be faster than the step. One calculator jumped between all these structures, which is the likely cause of any warning on its trajectory's energy.", "known_errors": ["Against 15 barriers of small molecules on Ru, Rh, Ir and NiAl, derived from measurements (three are those of functionals that match molecular beams, one of them RPBE), the mean absolute error was 0.41 eV (46% of the mean size) in rev-vdW-DF2, 0.50 (55%) in r²SCAN+rVV10, 0.35 (39%) in optB88-vdW and 0.16 (18%) in RPBE. On average rev-vdW-DF2 put the 7 from the gas 0.56 eV (77%) too low, the 5 splittings on the surface 0.29 eV (31%) too low and the 3 recombinations 0.28 eV (22%) too high. In rev-vdW-DF2, 29 differences between them of over 0.2 eV (0.87 on average) were 58% off, and 86% had the right sign. So rev-vdW-DF2 missed our pass mark (0.2 eV and 25%, with differences under 50% off and 85% right in sign). RPBE met it. Trends between faces are barely tested. No measured case had a halogen, a precursor or a large ligand, or was on Mo or a silicide.", "A random 162 steps were searched again on PET-MAD alone, about three times as hard and from another seed. In rev-vdW-DF2 its top was over 0.1 eV lower (about 14% of a typical barrier) in 24, and that much higher in 11. Only 10 of the lower ones were converged saddles that lead to the products, and those were at most 0.5 eV lower.", "As a test of the program alone, VASP made r²SCAN+rVV10 single points on the same structures for 1099 steps of smaller fragments without spin. Its barriers differed from our DFT code's by a mean 0.004 eV (0.6% of their mean size), and by at most 0.03."], "outcome": "The top is a saddle that was converged on DFT's forces, with a negative curvature along its mode. DFT relaxations from its two sides gave the structures before and after it. Those could stop at 0.05 eV/Å, so either may be a shelf and no true minimum.", "top_above_the_reactants_eV": {"rev-vdW-DF2": 1.5, "r²SCAN+rVV10": 1.51, "optB88-vdW": 1.52, "RPBE": 1.72, "range": "0.22 eV, 14% of their mean size (0.02 eV without RPBE)"}, "reaction_energy_eV": {"rev-vdW-DF2": -0.52, "r²SCAN+rVV10": -0.63, "optB88-vdW": -0.48, "RPBE": -0.28, "range": "0.35 eV, 73% of their mean size (0.15 eV without RPBE)", "signs": "agree"}, "rates": {"about": "By transition-state theory, at kT/h over the highest in free energy of the top and the two sides, with no tunnelling, diffusion or count of equivalent paths. Where two fragments meet, a constant is per site, and is to be multiplied by both coverages. The adsorbate's atoms vibrate harmonically on a rigid slab, with imaginary modes and those under 50 cm⁻¹ raised to that, which understates the entropy of what is loosely bound.", "°C": [200, 300, 400], "forward": {"rev-vdW-DF2_zero_point_change_to_the_top_eV": -0.17, "rev-vdW-DF2_prefactor_over_the_top_at_300_°C_per_s": "6.0e+12", "log10_rate_constant_per_s": {"rev-vdW-DF2": [-1.5, 1.1, 2.9], "r²SCAN+rVV10": [-1.6, 0.9, 2.7], "optB88-vdW": [-1.7, 0.9, 2.7], "RPBE": [-3.8, -0.9, 1.2], "range": [2.3, 2.0, 1.7], "range_without_RPBE": [0.2, 0.2, 0.2]}}, "backward": {"rev-vdW-DF2_zero_point_change_to_the_top_eV": -0.15, "rev-vdW-DF2_prefactor_over_the_top_at_300_°C_per_s": "8.3e+12", "log10_rate_constant_per_s": {"rev-vdW-DF2": [-7.0, -3.5, -1.0], "r²SCAN+rVV10": [-8.3, -4.6, -2.0], "optB88-vdW": [-6.8, -3.3, -0.9], "RPBE": [-6.8, -3.3, -0.9], "range": [1.5, 1.3, 1.1], "range_without_RPBE": [1.5, 1.3, 1.1]}}}, "in_rev-vdW-DF2": {"apart": {"cod*": "C to 1 Rh (×4)", "O*": "O to 2 Rh", "cyclo[CH2CH2CHCHCH2CHCHCH]*": "C to 2 Rh; C to 1 Rh (×4)", "OH*": "O to 2 Rh"}, "along_the_path": {"before": {"eV_against_the_top_on_the_structures_mesh": -1.06, "parting_C18–H20_Å": 1.1, "forming_H20–O21_Å": 2.16, "bonded": "C to 1 Rh (×4); O to 3 Rh"}, "top": {"eV_against_the_top_on_the_structures_mesh": 0.0, "parting_C18–H20_Å": 1.47, "forming_H20–O21_Å": 1.14, "bonded": "C to 1 Rh (×4); O to 3 Rh"}, "after": {"eV_against_the_top_on_the_structures_mesh": -0.6, "parting_C18–H20_Å": 2.26, "forming_H20–O21_Å": 0.99, "bonded": "C to 1 Rh (×5); O to 2 Rh"}}, "at_the_top": {"bonds_to_the_slab_Å": {"C1–Rh(s)": [2.53], "C3–Rh(s)": [2.12], "C11–Rh(s)": [2.17], "C13–Rh(s)": [2.17], "O21–Rh(s)": [2.06, 2.06, 2.22]}, "own_bonds_Å": {"C1–C3": 1.43, "C3–C5": 1.52, "C5–C8": 1.53, "C8–C11": 1.51, "C11–C13": 1.42, "C13–C15": 1.52, "C1–C18": 1.41, "C15–C18": 1.52}, "bader_charge_e": -0.64, "bader_charges_e": {"C1": -0.06, "C3": -0.1, "C5": 0.06, "C8": 0.05, "C11": -0.09, "C13": -0.09, "C15": 0.06, "C18": -0.14, "O21": -0.91}, "work_function_eV": {"clean": 5.15, "with_it": 4.18}, "d_band_centre_of_the_bonded_atoms_when_clean_eV": -1.76, "largest_move_of_a_slab_atom_Å": 0.16, "wavenumbers_cm-1": "947i 33 60 87 170 180 201 231 263 295 305 319 360 380 423 497 523 563 638 685 709 741 792 805 829 863 876 927 958 983 1008 1020 1039 1084 1131 1154 1173 1198 1209 1217 1246 1302 1305 1328 1343 1347 1381 1390 1407 1435 1452 1504 2825 2846 2870 2876 2883 2923 2947 2965 2967 2979 3019", "structure_Å": "C1 0.00 0.00 2.11; H2 1.06 0.11 1.84; C3 -0.47 -1.35 2.17; H4 0.38 -2.06 2.23; C5 -1.62 -1.79 3.07; H6 -1.56 -1.21 4.01; H7 -1.43 -2.83 3.36; C8 -3.06 -1.75 2.56; H9 -3.18 -2.53 1.78; H10 -3.72 -2.07 3.39; C11 -3.65 -0.46 2.03; H12 -4.73 -0.57 1.86; C13 -3.22 0.87 2.20; H14 -4.04 1.62 2.19; C15 -2.03 1.38 3.02; H16 -2.11 0.94 4.03; H17 -2.18 2.46 3.16; C18 -0.62 1.21 2.48; H19 0.09 1.95 2.86; H20 -0.67 2.06 1.29; O21 -0.69 2.83 0.44; Rh(s) -0.75 -1.29 0.07; Rh(s) -2.95 0.32 0.12; Rh(s) -1.44 2.13 -1.35; Rh(s) -1.10 4.70 -0.67; Rh(s) 1.03 2.99 -0.68"}}, "run_times": ["a search for a fragment's poses with the learned potential PET-MAD (92 atoms): 502 s on 16 vCPUs (AMD EPYC).", "a search for a step's saddles with the learned potential PET-MAD (93 atoms): 2,886 s on 16 vCPUs (AMD EPYC).", "rev-vdW-DF2 search for a saddle and its ends in our DFT code, with the learned potential PET-MAD choosing the steps, 2 runs (93 atoms): 603 to 2,318 s each on 16 vCPUs (AMD EPYC, Intel Xeon).", "rev-vdW-DF2 relaxation of a slab in our DFT code (72 atoms): 34 s on 16 vCPUs (AMD EPYC).", "rev-vdW-DF2 single point on a slab in our DFT code, with a search for lower electronic states, 3 runs (72 to 93 atoms): 25 to 363 s each on 16 vCPUs (AMD EPYC).", "r²SCAN+rVV10 single point on a slab in our DFT code, with a search for lower electronic states, 2 runs (72 to 93 atoms): 122 to 201 s each on 16 vCPUs (AMD EPYC).", "optB88-vdW single point on a slab in our DFT code, with a search for lower electronic states, 2 runs (72 to 93 atoms): 38 to 65 s each on 16 vCPUs (AMD EPYC).", "RPBE single point on a slab in our DFT code, with a search for lower electronic states, 2 runs (72 to 93 atoms): 29 to 54 s each on 16 vCPUs (AMD EPYC).", "searches for saddles and their ends with a learned potential, and not DFT (93 atoms): 21 s on one shared H100.", "rev-vdW-DF2 force constants of an adsorbate by finite differences in our DFT code, 4 runs (93 atoms): 540 to 1,231 s each on 16 vCPUs (AMD EPYC, Intel Xeon)."]}